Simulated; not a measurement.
{"formula": "NbCrB2", "space_group": "Amm2", "property": "electric field gradients and quadrupole couplings", "method": {"name": "r²SCAN", "program": "dft", "known_error": "In our tests on 74 crystals, none a known magnet or with a U, 83 quadrupole couplings lay typically 10% from the measured ones, but small ones can be far off, and in four salts with nearly degenerate d orbitals Fe's Mössbauer splittings were mostly 1.6 to 3 times too large."}, "notes": ["The gradients are for atoms at rest. Vzz is the tensor's principal value of largest size. A coupling is the size of eQVzz/h, for the isotope's tabulated quadrupole moment Q (Stone, IAEA, INDC(NDS)-0833, 2021). A site's number counts its element's sites in the structure's order.", "The gradients are those of the magnetic state, whose order, uneven filling of the orbitals or slight distortion can give a site a gradient or an asymmetry that the structure's symmetry forbids. Where it makes a site's atoms differ, the largest is given. An NQR line leaves out the hyperfine field of that order, which would split it.", "The remaining notes are on the crystal's structure and ground state.", "r²SCAN puts the magnetic metals Cr, Fe and Co too low in energy beside many of their compounds, so one that has been made can seem unstable, most of all where that element is among its competing phases."], "caution": "Some of these results are doubtful; see the notes after them.", "structure": {"cell": {"a": 3.032, "b": 3.127, "c": 8.344}, "sites": [["Nb", "2a", 0, 0, 0], ["Cr", "2b", 0.5, 0, 0.2909], ["B", "2a", 0, 0, 0.7141], ["B", "2b", 0.5, 0, 0.5988]], "relaxed_in": "r²SCAN", "starting_structure": "a guess, made by putting other elements into another crystal's structure, and relaxing or resizing it with learned potentials"}, "values": {"sites": {"Nb": {"Vzz_1e21_V_per_m2": 1.02, "asymmetry": 0.19, "isotope": "93Nb", "quadrupole_coupling_size_MHz": 7.91, "highest_NQR_line_MHz": 1.31}, "Cr": {"Vzz_1e21_V_per_m2": -1.9, "asymmetry": 0.41, "isotope": "53Cr", "quadrupole_coupling_size_MHz": 6.91, "highest_NQR_line_MHz": 3.55}, "B1": {"Vzz_1e21_V_per_m2": -0.26, "asymmetry": 0.31, "Vzz_axis": "along c", "isotope": "11B", "quadrupole_coupling_size_MHz": 0.253, "highest_NQR_line_MHz": 0.128}, "B2": {"Vzz_1e21_V_per_m2": 0.4, "asymmetry": 0.14, "Vzz_axis": "along c", "isotope": "11B", "quadrupole_coupling_size_MHz": 0.392, "highest_NQR_line_MHz": 0.197}}}, "ground_state": {"method": "r²SCAN", "program": "dft", "energy_above_hull_meV_per_atom": 97, "magnetic_order": "antiferromagnetic", "kind_of_order_is_decided_in_this_method": false}, "notes_on_the_results": {"notes": ["By Löwdin's projections, B1's p orbital along the axis of Vzz holds 0.91 electrons, and the two across it 0.86 each on average; B2's p orbital along the axis of Vzz holds 0.89 electrons, and the two across it 0.88 each on average. These counts move charge from anions to cations, so they compare only between sites with like neighbours, and to about 0.03 electron. In our tests an imbalance of under 0.2 electron followed the gradient poorly.", "At Nb and Cr, a coarser mesh of k-points may change the gradient by up to a quarter, or by 0.04 × 10²¹ V/m² where it is small.", "The remaining notes are on the crystal's structure and ground state.", "The magnetic order is undecided, since the lowest states are too close to rank with confidence. DFT often gives a metal weak moments that the real one lacks, so this one's may not be real."]}, "run_times": {"this_property": ["r²SCAN single point with electric field gradients, 2 runs (8 atoms, spin-polarised): 3.8 min (2,380 k-points) and 5.7 min (4,998 k-points) on 16 vCPUs (Intel Xeon).", "r²SCAN single point (8 atoms, 2,688 k-points, spin-polarised): 6.1 min on 16 vCPUs (Intel Xeon).", "Together these used 4.1 vCPU-hours."]}}